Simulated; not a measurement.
{"material": "amorphous SiO₂/largely crystalline HfO₂ with an oxide layer of 50% Dy and 50% Zr, at 3.6×10¹⁴ cations/cm²", "family": "thinner and thicker dipole layers between amorphous silica and largely crystalline hafnia", "design": {"dopant": "Dy", "codopant": "Zr", "share": 50, "cations": 4}, "added_cations_1e14_per_cm2": {"Dy": 1.81, "Zr": 1.81}, "method": "Learned potentials made this structure. NEP89 quenched the two films, and PET-MAD relaxed them, and then, with every mass set to 25 u, melted the middle of the stack at 5000 K, held it at 3200 K for 4.5 ps, cooled it to 1400 K in 9 ps and then to 100 K, and relaxed it. r²SCAN in our DFT code at 500 eV (PAW, Γ point, dipole correction) then relaxed it for up to 12 steps, towards 0.12 eV/Å. Atoms tagged 0 stayed where the potentials put them, and those tagged 2 moved as one body. The undoped stacks' and crystalline oxides' values were calculated beforehand in our DFT code, with the same PAW files. A threshold shift is the vacuum step of a blank, which is the same stack with a layer of HfO₂, less this stack's. The learned potential is poor for open 4f shells, so it melted Y in place of Dy, and only the DFT relaxation tells the two apart. There Dy is trivalent, with its 4f electrons held in the core, so their levels are left out of the gap. The blank's layer has as many cations as this one. What HSE06 adds to the blank is taken from a blank with eight. No cell was tested for whether bonds still join the silica to the hafnia.", "check_against_measurements": "At this dose the method failed its check. With La, Al and Y, mean shifts from the blank were 0.165 V off, where predicting no shift gives 0.166, though the three came out in the measured order. From the stack with no layer, which wasn't the check's zero, they were 0.05 V off. The measured values were interpolated or scaled from other doses, and the other elements and quantities are unchecked at this one. Measured with Dy alone, in other stacks: about −0.25 V from a 1 nm cap, of which an unknown share reached the interface (Van Elshocht et al., Journal of Vacuum Science and Technology B 27, 209, 2009). No measured shift was compared for Zr.", "limits": "There is no silicon channel, gate metal or fixed charge, and the layer was put at the interface by hand. The potentials have no explicit long-range electrostatics. PET-MAD's energies favour large dipoles more than r²SCAN's do, so it probably exaggerates differences between layers. The slab's free faces can set its gap. The melt's height is fixed by an assumed volume for each oxide, which the added thickness mostly repeats.", "note": "This is one small glass. Its step scatters from glass to glass by 0.6 to 1.2 V, depending on the layer, so only the mean of many is a prediction. A state's shares are as our DFT code divides it among the atoms, and another division would give other shares.", "caution": "Some of these results are doubtful; see the notes after them.", "zero_of_the_shifts": "The blank only adds HfO₂ to HfO₂, which should shift nothing, yet its vacuum step lies 0.21 ± 0.05 V from that of the stack with no layer, for an unknown cause. So the zero of these shifts is unsure by about that much, and those from the blank were mostly more negative than the measured ones. This layer's mean shift is negative from the blank and positive from the stack with no layer, so the calculation doesn't show which way it moves a threshold.", "threshold_shift_of_all_cells_V": {"mean": -0.064, "standard_error": 0.065, "cells": 128, "mean_from_the_stack_with_no_layer": 0.15}, "r2SCAN": {"vacuum_step_hafnia_less_silica_eV": -0.613, "slab_gap_eV": 4.283, "highest_filled_state_shares": {"O": 0.93, "Si": 0.01, "Hf": 0.02, "Dy": 0.01, "Zr": 0.03}, "lowest_empty_state_shares": {"O": 0.41, "Si": 0.0, "Hf": 0.3, "Dy": 0.01, "Zr": 0.28}, "threshold_shift_V": 0.322, "largest_force_left_eV_per_angstrom": 0.129, "dopants": {"Dy": {"effective_coordination_number": 5.33, "oxygen_bond_angstrom": 2.267, "share_of_its_oxygens_on_Si": 0.45, "share_of_its_oxygens_on_Hf": 0.45}, "Zr": {"effective_coordination_number": 5.14, "oxygen_bond_angstrom": 2.093, "share_of_its_oxygens_on_Si": 0.0, "share_of_its_oxygens_on_Hf": 0.83}}, "Si_O_Si_bridges": 46, "oxygens_on_one_Si": 4, "O_O_bonds": 0}, "structure_from_the_learned_potentials": {"cell_angstrom": [10.5, 10.5, 28.0], "elements": "O O O O Si O O Si O Si O Si O O O O O Si Si O O Si Si Si O Si O O O Si O O O Si Si O O O Si O Si O O Si O Si O O Si O O O O O Si O O O O O O Si O Si Si O O O Si O O Si O O Hf O O O O O Hf O Hf Hf O O O Hf Hf O Hf Hf O O Hf Hf O O O O O O O O O Hf O O Hf Hf O O O O O O O Hf O O O Hf Hf Hf O Hf Hf O O O Hf O O O Hf O O O Hf O Hf O Hf O Dy Zr O Dy O Zr O O O O O", "tags": "11101010110011101010101001111111010100000111000000000001100111001111000111221212221211212222211111112212122121221211212111211122221221122111212211111111111", "positions_angstrom": [[9.038, 5.974, 11.586], [7.852, 8.162, 10.033], [9.396, 2.973, 12.354], [5.884, 2.443, 5.764], [0.209, 2.996, 11.32], [0.564, 1.267, 5.679], [6.889, 2.144, 12.338], [8.22, 1.629, 8.564], [8.995, 5.887, 9.141], [4.674, 5.381, 10.667], [4.979, 0.571, 7.529], [3.121, 4.092, 7.947], [7.243, 10.097, 11.704], [0.373, 9.303, 10.024], [1.545, 8.274, 12.286], [8.508, 2.124, 5.524], [9.44, 8.87, 12.141], [9.2, 8.319, 6.141], [1.306, 8.233, 9.268], [8.0, 7.351, 5.535], [5.708, 0.949, 10.137], [5.835, 0.018, 8.782], [7.938, 8.637, 11.601], [1.862, 1.843, 9.041], [3.276, 1.653, 5.895], [4.216, 7.965, 9.262], [8.212, 1.761, 10.18], [3.703, 4.789, 9.417], [0.321, 4.442, 10.63], [10.082, 5.811, 10.327], [7.341, 4.68, 13.06], [0.81, 6.796, 9.889], [7.012, 6.582, 7.812], [7.437, 5.842, 11.859], [3.934, 6.487, 6.434], [2.827, 8.643, 9.673], [9.583, 1.3, 7.761], [5.411, 6.386, 5.739], [4.66, 1.943, 6.714], [0.157, 7.94, 5.492], [6.974, 6.236, 6.211], [0.908, 0.287, 12.066], [2.822, 1.421, 10.318], [7.966, 3.09, 13.138], [1.915, 0.639, 7.95], [9.534, 1.0, 6.157], [1.792, 3.168, 8.079], [2.84, 7.321, 5.574], [8.152, 7.243, 8.772], [7.395, 0.229, 8.376], [2.162, 9.77, 5.688], [4.149, 7.168, 7.875], [7.429, 4.682, 5.892], [3.195, 5.057, 6.659], [1.643, 8.293, 6.072], [3.298, 0.806, 12.978], [4.504, 7.017, 10.534], [9.048, 9.944, 5.89], [7.467, 2.858, 7.806], [6.377, 5.307, 10.71], [4.2, 5.103, 12.171], [7.007, 1.1, 11.11], [4.41, 3.12, 7.803], [1.981, 0.748, 6.304], [2.215, 1.27, 11.881], [0.452, 2.057, 9.968], [5.413, 9.023, 9.102], [1.542, 2.727, 12.228], [7.337, 3.072, 6.198], [9.196, 7.953, 7.744], [1.437, 8.235, 7.668], [0.47, 9.27, 11.683], [7.486, 8.703, 18.837], [1.836, 5.868, 16.574], [2.254, 0.575, 22.08], [0.502, 6.974, 22.504], [0.728, 2.893, 15.14], [2.258, 9.822, 20.496], [0.58, 0.627, 18.44], [5.755, 9.829, 20.492], [9.253, 0.576, 22.078], [5.755, 7.302, 20.693], [9.229, 10.093, 18.26], [5.754, 0.579, 22.077], [7.477, 5.974, 18.778], [4.046, 6.0, 14.956], [5.754, 2.052, 20.687], [7.737, 2.266, 16.794], [7.506, 8.416, 20.976], [7.505, 4.534, 22.449], [5.754, 5.828, 22.081], [0.506, 3.161, 20.978], [4.006, 4.533, 22.453], [0.468, 3.426, 18.817], [7.549, 7.283, 17.28], [0.484, 2.183, 16.988], [2.19, 8.462, 16.916], [4.058, 5.908, 18.074], [9.312, 3.461, 16.913], [3.642, 8.591, 14.687], [0.504, 4.531, 22.45], [9.255, 7.297, 20.684], [0.474, 8.668, 18.841], [7.508, 6.976, 22.503], [7.231, 0.644, 18.007], [7.505, 3.166, 20.976], [2.254, 7.294, 20.69], [9.238, 8.617, 16.902], [4.003, 8.414, 20.98], [9.286, 4.776, 18.433], [7.505, 9.784, 22.451], [0.503, 9.781, 22.447], [7.535, 3.398, 18.729], [2.255, 2.045, 20.689], [1.575, 5.579, 13.65], [3.962, 8.681, 18.866], [4.002, 6.974, 22.508], [5.819, 4.72, 18.326], [9.256, 2.047, 20.689], [6.302, 5.786, 16.505], [4.114, 3.449, 18.821], [2.295, 4.833, 18.417], [4.004, 3.165, 20.978], [3.402, 0.03, 14.808], [5.818, 3.224, 16.806], [2.285, 9.962, 18.33], [2.254, 5.825, 22.082], [5.754, 4.58, 20.494], [4.004, 1.724, 22.504], [4.006, 9.783, 22.453], [4.01, 2.191, 16.975], [7.503, 1.726, 22.502], [9.252, 9.825, 20.493], [4.041, 0.67, 18.382], [5.65, 9.841, 18.36], [9.255, 4.574, 20.492], [0.504, 1.723, 22.508], [0.545, 5.979, 18.771], [0.441, 7.32, 17.29], [5.74, 8.39, 16.882], [9.254, 5.827, 22.076], [7.649, 2.816, 14.716], [0.505, 8.411, 20.975], [2.257, 4.573, 20.497], [5.581, 4.446, 14.784], [3.942, 7.311, 16.459], [9.261, 6.156, 16.89], [3.04, 6.919, 13.015], [4.909, 0.694, 15.822], [2.057, 4.319, 14.994], [2.282, 0.753, 16.402], [9.318, 0.944, 16.674], [7.122, 7.398, 12.36], [3.825, 3.204, 15.05], [2.297, 3.322, 17.11]]}, "structure_after_r2SCAN": {"cell_angstrom": [10.5, 10.5, 28.0], "elements": "O O O O Si O O Si O Si O Si O O O O O Si Si O O Si Si Si O Si O O O Si O O O Si Si O O O Si O Si O O Si O Si O O Si O O O O O Si O O O O O O Si O Si Si O O O Si O O Si O O Hf O O O O O Hf O Hf Hf O O O Hf Hf O Hf Hf O O Hf Hf O O O O O O O O O Hf O O Hf Hf O O O O O O O Hf O O O Hf Hf Hf O Hf Hf O O O Hf O O O Hf O O O Hf O Hf O Hf O Dy Zr O Dy O Zr O O O O O", "tags": "11101010110011101010101001111111010100000111000000000001100111001111000111221212221211212222211111112212122121221211212111211122221221122111212211111111111", "positions_angstrom": [[9.138, 6.103, 11.558], [7.88, 8.214, 10.01], [9.397, 2.996, 12.204], [5.884, 2.443, 5.764], [0.246, 3.023, 11.248], [0.564, 1.267, 5.679], [6.796, 2.31, 12.131], [8.22, 1.629, 8.564], [9.025, 5.911, 9.132], [4.795, 5.376, 10.579], [4.979, 0.571, 7.529], [3.121, 4.092, 7.947], [7.17, 10.159, 11.69], [0.378, 9.351, 9.998], [1.479, 8.323, 12.269], [8.508, 2.124, 5.524], [9.422, 9.055, 12.108], [9.2, 8.319, 6.141], [1.321, 8.28, 9.264], [8.0, 7.351, 5.535], [5.672, 0.984, 10.087], [5.835, 0.018, 8.782], [7.943, 8.736, 11.566], [1.862, 1.843, 9.041], [3.276, 1.653, 5.895], [4.211, 7.98, 9.256], [8.23, 1.736, 10.165], [3.758, 4.797, 9.395], [0.311, 4.428, 10.479], [10.145, 5.852, 10.292], [7.385, 4.759, 12.873], [0.877, 6.826, 9.87], [7.012, 6.582, 7.812], [7.525, 5.956, 11.753], [3.934, 6.487, 6.434], [2.844, 8.698, 9.666], [9.583, 1.3, 7.761], [5.411, 6.386, 5.739], [4.66, 1.943, 6.714], [0.157, 7.94, 5.492], [6.974, 6.236, 6.211], [1.01, 0.355, 12.022], [2.895, 1.485, 10.233], [7.951, 3.167, 12.933], [1.915, 0.639, 7.95], [9.534, 1.0, 6.157], [1.792, 3.168, 8.079], [2.84, 7.321, 5.574], [8.152, 7.243, 8.772], [7.395, 0.229, 8.376], [2.162, 9.77, 5.688], [4.149, 7.168, 7.875], [7.429, 4.682, 5.892], [3.195, 5.057, 6.659], [1.643, 8.293, 6.072], [3.527, 0.836, 12.688], [4.437, 6.999, 10.535], [9.048, 9.944, 5.89], [7.467, 2.858, 7.806], [6.492, 5.482, 10.537], [4.468, 5.001, 12.102], [6.965, 1.145, 11.046], [4.41, 3.12, 7.803], [1.981, 0.748, 6.304], [2.308, 1.322, 11.782], [0.467, 2.015, 9.952], [5.429, 9.016, 9.121], [1.625, 2.788, 12.122], [7.337, 3.072, 6.198], [9.196, 7.953, 7.744], [1.437, 8.235, 7.668], [0.471, 9.366, 11.659], [7.428, 8.715, 18.24], [1.447, 5.609, 15.985], [2.151, 0.611, 21.483], [0.398, 7.009, 21.907], [0.558, 2.832, 14.606], [2.154, 9.857, 19.898], [0.559, 0.626, 17.735], [5.652, 9.865, 19.895], [9.15, 0.612, 21.481], [5.651, 7.338, 20.096], [9.171, 10.084, 17.695], [5.651, 0.614, 21.479], [7.356, 6.015, 18.169], [3.769, 5.905, 14.6], [5.651, 2.088, 20.089], [7.526, 2.252, 16.431], [7.402, 8.451, 20.379], [7.402, 4.569, 21.852], [5.65, 5.864, 21.484], [0.402, 3.197, 20.381], [3.902, 4.568, 21.855], [0.336, 3.474, 18.24], [7.469, 7.363, 16.691], [0.244, 2.24, 16.444], [2.138, 8.283, 16.346], [3.843, 5.904, 17.561], [9.121, 3.468, 16.416], [3.871, 8.556, 14.234], [0.401, 4.567, 21.852], [9.152, 7.333, 20.086], [0.391, 8.692, 18.226], [7.404, 7.011, 21.906], [7.232, 0.695, 17.74], [7.402, 3.201, 20.378], [2.151, 7.33, 20.093], [9.166, 8.639, 16.296], [3.9, 8.449, 20.383], [9.141, 4.849, 17.856], [7.401, 9.819, 21.854], [0.4, 9.817, 21.849], [7.379, 3.46, 18.205], [2.151, 2.08, 20.091], [1.564, 5.465, 13.02], [3.944, 8.67, 18.176], [3.899, 7.01, 21.911], [5.664, 4.817, 17.784], [9.152, 2.083, 20.091], [6.006, 5.971, 15.979], [3.99, 3.481, 18.259], [2.075, 4.795, 17.809], [3.9, 3.2, 20.38], [3.838, -0.016, 14.44], [5.674, 3.346, 16.312], [2.214, 9.894, 17.702], [2.15, 5.86, 21.484], [5.65, 4.616, 19.897], [3.9, 1.76, 21.907], [3.902, 9.818, 21.856], [3.922, 2.217, 16.575], [7.4, 1.762, 21.904], [9.148, 9.861, 19.896], [3.907, 0.709, 17.976], [5.579, 9.99, 17.731], [9.152, 4.61, 19.895], [0.401, 1.758, 21.91], [0.396, 6.036, 18.217], [0.328, 7.294, 16.662], [5.755, 8.524, 16.271], [9.151, 5.863, 21.478], [7.545, 2.811, 14.427], [0.402, 8.446, 20.378], [2.153, 4.609, 19.9], [5.359, 4.448, 14.251], [4.063, 7.328, 16.049], [9.108, 6.166, 16.277], [3.027, 6.924, 12.719], [5.241, 0.672, 15.711], [1.946, 4.208, 14.417], [2.533, 0.524, 15.808], [9.127, 0.959, 16.155], [7.17, 7.473, 12.324], [3.737, 3.05, 14.566], [2.155, 3.181, 16.582]]}, "notes_on_the_results": {"known_limit": "Where our DFT code holds a lanthanide's 4f shell in the core, it uses pslibrary's PAW files with an added f projector. That projector was set by agreement with VASP, so a repeat in VASP isn't wholly independent. "}, "run_times": ["melt and quench of 2 cells with the learned potential PET-MAD, 64 runs (155 atoms): 1,913 to 5,503 s each on 4 vCPUs (AMD EPYC, Intel Xeon).", "r²SCAN relaxation in our DFT code, 128 runs (155 atoms): 96 to 713 s each on 16 vCPUs (AMD EPYC, Intel Xeon).", "HSE06 single point in our DFT code, 4 runs (155 atoms): 552 to 812 s each on 16 vCPUs (AMD EPYC)."]}